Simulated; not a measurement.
{"formula": "Ti2CrSi2", "space_group": "P4/mbm", "property": "orbital make-up of the electronic states", "method": {"name": "r²SCAN, with Löwdin's projections of the states", "program": "our DFT code", "known_error": "In our tests on 61 crystals, our DFT code and VASP agreed within 0.05 eV on a centre and 1 point on a share nine times in ten, but another choice of orbitals often changes a share by 10 to 60% of itself, and typically moves a centre by 0.1 eV, or by 0.3 for an early metal's d and 0.7 for a metal's p."}, "notes": ["Our DFT code projects the states on free atoms' orbitals, made orthogonal by Löwdin's method, and our own script averages over energy, so counts and shares are approximate.", "A shell's centre is the mean energy of the middle 80% of its filled states, over all its element's atoms, and its marks are the means around their 10% and 90% points. Its count includes its share of the bonds, so a formally empty shell has one too.", "Energies are from the Fermi level, and states are counted down to −17 eV. A shell may have gaps between its marks, so its centre is a mean and needn't be a level. Weight in a distant band can pull a mark far out, and the centre too.", "Densities of states are of both spins, and are converged to about 5%, except beside narrow peaks and in dips. Those at the Fermi level are averaged over about 0.1 eV, so beside a steep edge they take in its tail.", "The rest of the states lies in shells that aren't named, such as most elements' outer s, or in no orbital, as between the atoms. Most metals' empty p shells aren't projected on, so their neighbours' counts and shares take in part of that weight.", "The remaining notes are on the crystal's structure and ground state.", "r²SCAN puts the magnetic metals Cr, Fe and Co too low in energy beside many of their compounds, so one that has been made can seem unstable, most of all where that element is among its competing phases.", "r²SCAN can give a metal moments that are too large, or that the real one lacks, and can choose the wrong order."], "values": {"filled_shells": {"Ti 3d": {"electrons_per_atom": 3.0, "centre_eV": -2.09, "lower_mark_eV": -5.5, "upper_mark_eV": -0.5}, "Cr 3d": {"electrons_per_atom": 5.2, "centre_eV": -1.9, "lower_mark_eV": -4.1, "upper_mark_eV": -0.7}, "Si 3p": {"electrons_per_atom": 3.0, "centre_eV": -3.72, "lower_mark_eV": -7.0, "upper_mark_eV": -1.8}}, "states_at_the_fermi_level_per_eV_per_atom": 0.44, "mean_states_per_eV_per_atom_in_ranges_from_the_fermi_level": {"−1.5 to 0 eV": 0.65, "−0.3 to 0 eV": 0.37, "0 to 0.3 eV": 0.63, "0 to 1.5 eV": 0.8}, "shares_at_the_fermi_level_percent": {"Ti 3d": 55, "Cr 3d": 28, "Si 3p": 10, "the rest": 6}, "states_at_the_fermi_level_per_eV_per_atom_of_its_element": {"Ti 3d": 0.61, "Cr 3d": 0.62, "Si 3p": 0.11}}, "structure": {"cell": {"a": 6.355, "c": 3.531}, "sites": [["Ti", "4g", 0.1707, 0.6707, 0], ["Cr", "2b", 0, 0, 0.5], ["Si", "4h", 0.3685, 0.8685, 0.5]], "relaxed_in": "r²SCAN", "starting_structure": "a calculated one from the Alexandria database"}, "ground_state": {"method": "r²SCAN", "program": "our DFT code", "energy_above_hull_meV_per_atom": 46, "magnetic_order": "ferromagnetic"}, "notes_on_the_results": {"notes": ["Within 1.5 eV of the Fermi level the density of states, per eV and atom and averaged over about 0.1 eV, is highest (1.07) at +1.45 eV. Within 1.5 eV of the Fermi level it is lowest (0.34) at −0.25 eV."]}, "run_times": {"this_property": ["Our DFT code, r²SCAN single point with density of states (10 atoms, 360 k-points, 2,299-point k-mesh for the density of states, spin-polarised): 56 s on 16 vCPUs (Intel Xeon)."]}}